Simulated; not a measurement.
{"formula": "LaAlGe", "space_group": "I4_1md", "property": "dilute substitutional solute", "of": {"solute": "Zn"}, "method": {"name": "r²SCAN supercell, relaxed in a fixed cell and corrected for its strain", "program": "dft", "known_error": "In pure non-magnetic metals, plain r²SCAN missed 22 measured heats of solution by 0.13 eV on average and up to 0.5, 32 changes of volume by 0.6 Å³ and up to 3.8, with transition metals' the worst, and 18 bindings with a vacancy by 0.07 eV and up to 0.2, and all three heats at saturation were 0.3 to 0.7 eV too high; no compound was checked."}, "notes": ["One atom of Zn took the place of one of Al or Ge or La in a supercell of 54 atoms that repeats every 11.9 Å, and the atoms were relaxed in the fixed cell. Each of three unlike sites was calculated."], "caution": "Some of these results are doubtful; see the notes after them.", "structure": {"cell": {"a": 4.377, "c": 14.759}, "sites": [["La", "4a", 0, 0, 0], ["Al", "4a", 0, 0, 0.4167], ["Ge", "4a", 0, 0, 0.5837]], "relaxed_in": "r²SCAN", "starting_structure": "a measured one from the Crystallography Open Database"}, "values": {"replaces": "Al", "heat_of_solution_from_its_element_eV": -0.67, "chemical_potential_of_the_replaced_atom_for_that_heat_from_its_element_eV": -0.53, "heat_of_solution_at_saturation_eV": -0.15, "change_of_volume_Å3_per_solute_atom": -1.4}, "ground_state": {"method": "r²SCAN", "program": "dft", "energy_above_hull_meV_per_atom": 0, "magnetic_order": "none"}, "notes_on_the_results": {"notes": ["Its heat of solution on Al is −0.67 eV, counted from hcp Zn (space group P6_3/mmc), so dissolving it gives off heat. That is for the growth of the host that favours the solute most, with a chemical potential, counted from the element at 0 K, of −0.53 eV for Al, in equilibrium with solid LaGe from the Materials Project. The heat would be −0.51 eV on Ge and 1.18 eV on La, in the growth that favours each. So those differences needn't be site preferences. The Zn prefers the site of Al to that of Ge by 0.63 eV where the host is grown poorest in Al, the site of Al to that of Ge by 0.04 eV where it is poorest in Ge, and the site of Al to that of Ge by 0.49 eV where it is poorest in La. At saturation the heat on Al is −0.15 eV, with chemical potentials, counted from the elements at 0 K, of −0.17 eV for Zn and −0.18 eV for Al, in equilibrium with solid LaZnGe (structure by analogy). That heat depends on how stable solid LaZnGe really is, for which only a predicted structure was used. With little or no cost even then, it may dissolve far beyond the dilute limit, or form a compound that isn't listed.", "With the Zn on Al, relaxing moves the nearest atoms: 3 Ge by 0.03 Å inwards. The Zn stays on the site, and as nearest neighbours has 3 Ge at 2.44 to 2.48 Å. By the cell's stress and the host's bulk modulus, each atom of Zn would shrink the crystal by 1.4 Å³, or 6% of a mean atom's volume. This state has no moments, and no run started with one on the solute.", "On Ge the Zn would change the volume by +3.6 Å³, and has 3 Al at 2.41 to 2.44 Å. On La it would change the volume by −4.2 Å³, ends 1.19 Å off the site, and has 4 Al at 2.64 to 2.69 Å, 2 Ge at 2.78 Å and 1 La at 3.14 Å.", "No site between the atoms was calculated. Each cell was relaxed again after the Zn had been pushed 0.3 Å off its place, so that no symmetry could hold it. That lowered the cell's energy by 0.41 eV for the lone Zn on La, and the results above are for that form. A lower form may still have been missed. Zero-point motion and the entropy of vibrations are left out."]}, "run_times": {"this_property": ["Choice of a supercell: 2 s on 16 vCPUs (AMD EPYC).", "r²SCAN single point, 3 runs (6 atoms, 1,125 k-points): 16 to 19 s each on 4 vCPUs (AMD EPYC), summing to 51 s.", "r²SCAN single point, 4 runs (54 atoms, 5×5×5 k-mesh): 1.7 to 3.5 min each on 16 vCPUs (AMD EPYC), summing to 8.6 min.", "r²SCAN relaxation in a fixed cell, 10 runs (54 atoms, 16 k-points): from 24 s (4 steps) to 1.8 min (8 steps) on 16 vCPUs (AMD EPYC), summing to 8.4 min.", "Together these used 4.6 vCPU-hours.", "Its runs, timed or not, include those on the perfect crystal, but not any shared ones behind its elements' energies and its competing phases."]}}